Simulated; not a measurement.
{"formula": "PrNdO2Cl2", "space_group": "P4mm", "property": "orbital make-up of the electronic states", "method": {"name": "r²SCAN, with Löwdin's projections of the states", "program": "our DFT code", "known_error": "In our tests on 61 crystals, our DFT code and VASP agreed within 0.05 eV on a centre and 1 point on a share nine times in ten, but another choice of orbitals often changes a share by 10 to 60% of itself, and typically moves a centre by 0.1 eV, or by 0.3 for an early metal's d and 0.7 for a metal's p."}, "notes": ["Our DFT code projects the states on free atoms' orbitals, made orthogonal by Löwdin's method, and our own script averages over energy, so counts and shares are approximate.", "A shell's centre is the mean energy of the middle 80% of its filled states, over all its element's atoms, and its marks are the means around their 10% and 90% points. Its count includes its share of the bonds, so a formally empty shell has one too.", "What a shell has below the lowest energy that is counted, as in the 2s bands of N, O and F, is left out, so its count can be short.", "Energies are from the valence-band top, and states are counted down to −12 eV. A shell may have gaps between its marks, so its centre is a mean and needn't be a level. Weight in a distant band can pull a mark far out, and the centre too.", "The shares of the highest filled and the lowest empty state are means over any states that are degenerate with them. Those within 0.3 eV can differ, since a flatter band nearby can outweigh that state.", "The rest of the states lies in shells that aren't named, such as most elements' outer s, or in no orbital, as between the atoms. Most metals' empty p shells aren't projected on, so their neighbours' counts and shares take in part of that weight.", "The d shells of Pr and Nd are wide enough to take in part of the neighbours' states, so their weight in the filled states can be too high.", "The remaining notes are on the crystal's structure and ground state.", "Pr and Nd are calculated as trivalent, with their 4f electrons held in the core, so those moments and levels are left out. Their PAW files are pslibrary's, regenerated with an added f projector that was set by agreement with VASP.", "Pr's filled 4f level can really lie above the anions' bands, and narrow the gap greatly.", "The gap in r²SCAN is usually too narrow, unless a real 4f level lies inside it."], "structure": {"cell": {"a": 4.072, "c": 6.825}, "sites": [["Pr", "1a", 0, 0, 0], ["Nd", "1b", 0.5, 0.5, 0.3489], ["O", "2c", 0.5, 0, 0.1772], ["Cl", "1a", 0, 0, 0.5462], ["Cl", "1b", 0.5, 0.5, 0.803]], "relaxed_in": "r²SCAN", "starting_structure": "a calculated one from the Open Quantum Materials Database"}, "values": {"filled_shells": {"Pr 5d": {"electrons_per_atom": 1.3, "centre_eV": -1.95, "lower_mark_eV": -3.2, "upper_mark_eV": -0.7}, "Nd 5d": {"electrons_per_atom": 1.2, "centre_eV": -1.94, "lower_mark_eV": -3.2, "upper_mark_eV": -0.7}, "O 2p": {"electrons_per_atom": 4.8, "centre_eV": -1.11, "lower_mark_eV": -2.4, "upper_mark_eV": -0.2}, "Cl 3p": {"electrons_per_atom": 5.5, "centre_eV": -1.97, "lower_mark_eV": -3.2, "upper_mark_eV": -0.6}}, "shares_within_0.3_eV_of_the_valence_band_top_percent": {"O 2p": 81, "Cl 3p": 13, "Pr 5d": 2, "Nd 5d": 2, "the rest": 3}, "shares_within_0.3_eV_of_the_conduction_band_bottom_percent": {"Pr 5d": 38, "Nd 5d": 33, "O 2p": 1, "the rest": 28}, "shares_of_the_highest_filled_state_percent": {"O 2p": 77, "Cl 3p": 17, "Pr 5d": 2, "Nd 5d": 2, "the rest": 2}, "shares_of_the_lowest_empty_state_percent": {"Pr 5d": 38, "Nd 5d": 33, "the rest": 29}}, "ground_state": {"method": "r²SCAN", "program": "our DFT code", "energy_above_hull_meV_per_atom": 1, "magnetic_order_without_4f_moments": "none"}, "run_times": {"this_property": ["Our DFT code, r²SCAN single point with density of states (6 atoms, 144 k-points, 1,568-point k-mesh for the density of states): 23 s on 4 vCPUs (Intel Xeon)."]}}